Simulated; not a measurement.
{"property": "adsorption energy", "adsorbate": "AlEt3", "adsorbate_name": "triethylaluminium", "adsorbate_formula": "C6H15Al", "surface": "W(110), with half a layer of O in threefold hollows (2×1)", "series": ["Adsorption of compounds of Al on W(110), with half a layer of O in threefold hollows (2×1), changing the ligands", "Adsorption of AlEt3 on metals with adsorbed O, changing the metal, with its usual cover of O"], "definition": "The energy of the slab with one adsorbate, less those of the relaxed clean slab and the free adsorbate, so that a negative one means binding. It has no zero-point, thermal or spin–orbit term.", "method": "Plane-wave PAW DFT, with a dipole correction and Gaussian smearing of 0.2 eV, extrapolated to none. r²SCAN+rVV10 relaxed the slabs at a cutoff of 570 eV with a Γ-centred 3×3 mesh. rev-vdW-DF2 and vdW-DF2 each relaxed the lowest structure and its references again, with no search of its own (so a looser form may be lower in it) and with the slab scaled to its own lattice, at 510 eV (570 for vdW-DF2). The free adsorbate is in a box, at Γ with 0.01 eV of smearing, relaxed from a conformer that the learned potential OrbMol chose. The DFT code's cutoffs are the middle of a smooth edge, and its single points have its search for lower electronic states. The slab's runs have no spin.", "slab": "The slab was cut from the bulk crystal, with 4 atomic layers. The lowest 2 are held at the bulk's places. Its cell has 64 W and 8 O, and one adsorbate on one side, which is 0.88 per nm².", "search": "The learned potential PET-MAD with D3 and another learned potential proposed poses from 240 starts and 48 further moves. DFT took a few steps in 13 trials, and went on to relax 7. The search was for the whole molecule, and didn't look for its reactions, whose products may lie much lower. Starts were put in contact, so a barrier may lie between the gas and a structure here.", "known_errors": "This sort of face wasn't checked against measurements. On others r²SCAN+rVV10 mostly bound small adsorbates too strongly, with mean errors of 23% for atoms, radicals and CO on bare metals, 31% for other molecules there and 41% on bare conducting compounds. Against the RPA on its own structures, on Cu, Ru, Mo and TiN, r²SCAN+rVV10 bound molecules more strongly by 0.42 eV on average (44%, in 38 cases), and atoms and radicals by 0.45 eV (12%, in 17). rev-vdW-DF2 did so by 21% and 13%. In 70 random cases, two searches that were at least as thorough as this one differed by over 0.05 eV in five (by up to 1.2 eV, or about 50%), and in a sixth only one of them found a minimum with the molecule whole. So a lower structure is missed in a few per cent or more. In 25 cases, 1.3 to 2 times the area moved the energy by 0.02 eV on average (1%), and 0.19 at most. On ten metallic faces two more held layers moved CO's and O's energies by 0.06 eV on average (2%), and by 0.13 at most.", "notes": ["The energies count from a single molecule, but its vapour can be largely dimers or larger clusters, from which it would bind less strongly."], "adsorption_energy_eV": {"r²SCAN+rVV10": -1.58, "rev-vdW-DF2": -1.31, "vdW-DF2": -1.02}, "agreement": "The 3 functionals agree on the sign. They span 0.56 eV, or 35% of r²SCAN+rVV10's value.", "lower_product_from_another_start": {"about": "So in r²SCAN+rVV10 the whole adsorbate is at best metastable. The barrier to this wasn't calculated and may be high, and other products may lie lower.", "binding": "It is split into C4H10Al (bonded to the surface's O) and C2H5 (bonded to the surface's W). Within the adsorbate 1 Al–C bond opened.", "energy_from_the_same_zero_eV": {"r²SCAN+rVV10": -2.75, "rev-vdW-DF2": -2.39, "vdW-DF2": -1.77}}, "log10_of_the_desorption_rate_per_s": {"about": "Only an estimate, which takes the binding energy for the barrier. Its prefactor of 1e16 per second is assumed, and could be off by two or three powers of ten. Each 0.1 eV of error in the energy is about another, and r²SCAN+rVV10 mostly binds too strongly, so the true rate is probably higher, and may lie outside the range. A reaction may come first.", "150 °C": {"r²SCAN+rVV10": -3, "range_over_the_functionals": [-3, 4]}, "300 °C": {"r²SCAN+rVV10": 2, "range_over_the_functionals": [2, 7]}}, "in_r²SCAN+rVV10": {"geometry": {"about": "A bond here is a distance within 0.4 Å of the sum of two covalent radii, or 0.3 Å with H.", "binding": "Its Al is bonded to 1 O of the surface; 1 of its H is bonded to 1 W of the surface; 1 of its C is bonded to 1 W of the surface.", "bonds_to_the_surface": {"adsorbate Al (which had bonds to 3 C) to surface O (which had bonds to 3 W)": {"ang": [1.89], "bond_index_ICOBI": [0.46]}, "adsorbate H (which had bonds to 1 C) to surface W (which had 1 O among its neighbours)": {"ang": [1.97], "bond_index_ICOBI": [0.11]}, "adsorbate C (which had bonds to 1 C, 2 H and 1 Al) to surface W (which had 1 O among its neighbours)": {"ang": [2.46], "bond_index_ICOBI": [0.3]}}, "height_of_its_lowest_C_over_the_outermost_O_ang": 1.41, "its_most_changed_bonds_free_and_adsorbed_ang": {"Al–C": [[1.963, 2.123], [1.963, 1.982], [1.963, 1.974]], "C–H": [[1.099, 1.154], [1.092, 1.099], [1.098, 1.095], [1.092, 1.095]]}, "angles_free_and_adsorbed_deg": {"at its bonded Al": [[119.9, 120.0, 120.1], [102.9, 113.1, 118.0]]}, "largest_move_in_the_slab_but_for_H_ang": {"W": 0.21}, "shortest_distance_to_its_periodic_images_ang": 4.37}, "parts_of_the_energy_eV": {"straining_the_slab": 0.5, "straining_the_adsorbate": 1.09, "between_its_periodic_images_without_the_slab": -0.01, "joining_the_two_in_those_shapes": -3.16}, "rVV10's_term_within_the_whole_eV": -0.76, "bader_charges_e": {"net_on_the_adsorbate's_atoms": 0.23, "at_its_closest_bonds_before_and_after": {"adsorbate Al (which had bonds to 3 C)": [2.32, 2.4], "surface O (which had bonds to 3 W)": [-1.14, -1.37], "adsorbate H (which had bonds to 1 C)": [-0.03, -0.1], "adsorbate C (which had bonds to 1 C, 2 H and 1 Al)": [-0.7, -0.66]}}, "dipole_of_the_free_adsorbate_debye": 0.01, "work_function_clean_and_covered_eV": [5.13, 4.82], "d_band_centre_of_the_clean_site_from_the_fermi_level_eV": {"W": -0.18}, "other_relaxed_structures": [{"binding": "Its Al is bonded to 1 O of the surface; 1 of its C is bonded to 1 W of the surface; 1 of its H is bonded to 1 W of the surface.", "closest_bonds": ["adsorbate Al (which had bonds to 3 C) to surface O (which had bonds to 3 W), 1.88 Å", "adsorbate C (which had bonds to 1 C, 2 H and 1 Al) to surface W (which had 1 O among its neighbours), 2.44 Å"], "energy_from_the_same_zero_eV": -1.57}, {"binding": "Its Al is bonded to 1 O of the surface.", "closest_bonds": ["adsorbate Al (which had bonds to 3 C) to surface O (which had bonds to 3 W), 1.94 Å"], "energy_from_the_same_zero_eV": -1.57}, {"binding": "Its Al is bonded to 1 O of the surface.", "closest_bonds": ["adsorbate Al (which had bonds to 3 C) to surface O (which had bonds to 3 W), 1.94 Å"], "energy_from_the_same_zero_eV": -1.52}], "structure": {"about": "In Å, from the slab's nearest atom, with z along the outward normal.", "cell_ang": [[10.951, 0.0, 0.0], [-3.65, 10.325, 0.0], [0.0, 0.0, 29.0]], "adsorbate": ["Al -0.93 0.34 1.61", "C 1.82 0.84 2.49", "C 0.38 1.32 2.71", "H 2.54 1.31 3.17", "H 1.93 -0.24 2.60", "H 2.17 1.08 1.47", "H 0.32 2.40 2.54", "H 0.12 1.17 3.76", "C -0.47 -2.23 2.99", "C -1.56 -1.43 2.26", "H -0.05 -1.66 3.82", "H -0.86 -3.16 3.42", "H 0.35 -2.50 2.33", "H -2.00 -2.05 1.47", "H -2.39 -1.23 2.94", "C -2.63 2.52 2.38", "C -2.74 1.41 1.33", "H -2.26 2.13 3.33", "H -1.95 3.31 2.06", "H -3.61 2.97 2.58", "H -3.41 1.93 0.55", "H -3.45 0.63 1.65"], "nearest_atoms_of_the_slab": ["O 0.00 0.00 0.00", "W -2.35 1.67 -1.09", "W -4.99 1.61 -1.26", "O 0.90 -2.60 -0.08", "O -0.75 2.66 -0.05", "O -5.48 -0.04 -0.09", "O -1.80 5.15 -0.10", "W 3.12 1.74 -1.29", "W -3.24 4.32 -1.30", "O -4.56 -2.62 -0.10", "W -1.47 -0.88 -1.31", "O -6.37 2.55 -0.10", "W 0.51 1.66 -1.26", "W -3.14 -3.55 -1.23", "W -4.07 -0.97 -1.24", "W -0.52 -3.44 -1.28", "W 1.41 -0.94 -1.22", "W -0.40 4.23 -1.26", "W -5.87 4.21 -1.23", "W 4.02 -0.85 -1.28", "O -3.64 -5.19 -0.09"]}}, "as_the_other_functionals_relaxed_it": {"rev-vdW-DF2": {"lattice_longer_by_percent": 0.3, "binding": "1 of its H is bonded to 1 W of the surface; its Al is bonded to 1 O of the surface; 1 of its C is bonded to 1 W of the surface.", "bond_from_its_H_to_W_ang": 1.97}, "vdW-DF2": {"lattice_longer_by_percent": 2.7, "binding": "Its Al is bonded to 1 O of the surface.", "bond_from_its_Al_to_O_ang": 2.04}}, "orbital_levels_from_the_vacuum_eV": {"about": "An empty level within 1.2 eV of the vacuum is left out.", "r²SCAN+rVV10": {"free_adsorbate": {"highest_filled": -5.91}}}, "runs_below": "They are those on the slab with its adsorbate, and any that ran out of memory. The references' had like inputs, and are left out with their warnings. The first steps were stopped after six on purpose, which the DFT code can call a failure.", "run_times": ["relaxations with a learned potential, and not DFT (94 atoms): 30 s on one shared H100.", "search for poses with the learned potential PET-MAD-S 1.6.0 and D3 (94 atoms): 1,160 s on 16 vCPUs (AMD EPYC).", "r²SCAN+rVV10 first steps from several poses in the DFT code, 4 runs (94 atoms): 1,533 to 4,220 s each on 8 vCPUs (AMD EPYC, Intel Xeon).", "r²SCAN+rVV10 relaxation, 7 runs (94 atoms): 682 to 2,298 s each on 8 vCPUs (AMD EPYC, Intel Xeon).", "r²SCAN+rVV10 single point, 5 runs (94 atoms): 250 to 766 s each on 16 vCPUs (AMD EPYC, Intel Xeon).", "run in the DFT code that needed more memory, 3 runs: 319 to 581 s each on 8 vCPUs (Intel Xeon).", "rev-vdW-DF2 relaxation, 2 runs (94 atoms): 784 to 1,556 s each on 8 vCPUs (Intel Xeon).", "rev-vdW-DF2 single point, 2 runs (94 atoms): 71 to 97 s each on 16 vCPUs (AMD EPYC).", "vdW-DF2 relaxation, 2 runs (94 atoms): 1,215 to 3,204 s each on 16 vCPUs (Intel Xeon).", "vdW-DF2 single point, 2 runs (94 atoms): 95 to 106 s each on 16 vCPUs (AMD EPYC, Intel Xeon)."]}